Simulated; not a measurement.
{"formula": "Ba2ZrSeS3", "space_group": "Immm", "property": "effective masses", "method": {"name": "r²SCAN+rVV10 without spin–orbit coupling or phonons, as the bare bands' conductivity masses, averaged over each edge's carriers at 300 K", "program": "The DFT code and BoltzTraP2 26.3.1", "known_error": "In our tests against HSE06 with spin–orbit coupling, r²SCAN's mean masses were 8% off for the electrons of 12 semiconductors and 13% off for the holes of nine, which were mostly too light."}, "notes": ["A carrier's mass is the harmonic mean over directions.", "The distance to the next band is the least at one k-point, among the states within 0.1 eV of the edge.", "Values are capped at 50 mₑ. A heavier mass is only rough, and the interpolation's noise can make it far too light.", "Coordinates of k are in the reciprocal axes of the conventional cell."], "caution": "The crystal's structure or ground state is in some doubt; see the notes after the results.", "values": {"electron_mass_mₑ": 0.27, "electron_masses_by_direction_mₑ": {"along a": 0.17, "along b": 0.19, "along c": "over 50"}, "electron_density_of_states_mass_mₑ": 0.89, "effective_density_of_conduction_states_at_300_K_per_cm3": 2.1e+19, "conduction_bottom_at": "Γ", "distance_to_the_next_conduction_band_eV": 0.89, "hole_mass_mₑ": 0.97, "hole_masses_by_direction_mₑ": {"along c": 0.53, "along b": 1.4, "along a": 2.0}, "hole_density_of_states_mass_mₑ": 2.1, "effective_density_of_valence_states_at_300_K_per_cm3": 7.4e+19, "valence_top_at": "zone-boundary point k = (0.5, 0.5, 0)", "distance_to_the_next_valence_band_eV": 0.03}, "structure": {"cell": {"a": 4.966, "b": 5.158, "c": 15.77}, "sites": [["Ba", "4i", 0, 0, 0.3566], ["Zr", "2a", 0, 0, 0], ["Se", "2d", 0.5, 0, 0.5], ["S", "2b", 0, 0.5, 0.5], ["S", "4i", 0, 0, 0.1635]], "relaxed_in": "r²SCAN+rVV10", "starting_structure": "a calculated one from the Alexandria database"}, "ground_state": {"method": "r²SCAN+rVV10", "program": "dft", "energy_above_hull_meV_per_atom": 77, "magnetic_order": "none"}, "notes_on_the_results": {"notes": ["Electrons, whose edge lies at Γ: 0.17 mₑ along a, 0.19 along b and 510 along c, with a harmonic mean of 0.27. Their density-of-states mass, with all bands and valleys, is 0.89 mₑ. At the edge's own wavevector, the next band lies 0.98 eV higher. Among the states within 0.1 eV of the edge, that vertical distance falls to about 0.89 eV.", "The remaining notes are on the crystal's structure and ground state.", "At its size, the gap in r²SCAN+rVV10 is typically 20 to 40% too narrow, by our tests, and can be under half the real one."]}, "run_times": {"this_property": ["r²SCAN+rVV10 single point with band energies (7 atoms, 144 k-points, bands at 59 k-points): 17 s on 4 vCPUs (AMD EPYC).", "r²SCAN+rVV10 single point with band energies, 5 runs (7 atoms, 144 k-points): from 11 s (bands at 253 k-points) to 17 s (bands at 320 k-points) on 16 vCPUs (AMD EPYC), summing to 64 s.", "BoltzTraP2, band interpolation and Boltzmann transport (7 atoms, 4 bands, 813 irreducible k-points): 41 s on 4 vCPUs (AMD EPYC).", "Together these used 21 vCPU-minutes."]}}